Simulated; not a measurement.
{"series": "exchange with a surface group, as the crystal changes (reaction: PH₃(g) + H* → PH₂* + H₂(g); face: (001)-2×1; cover of the other sites: H; strain: that of growth on Si; at a surface Si atom)", "what_changes": "the crystal", "about": "These values are gathered from the members' own records, and the series may have further members that aren't given here. A pair of members is compared in the methods that have both. The methods disagree on it if two put it in opposite orders, each by more than any stated margin, and it's otherwise too close to tell if one is within that margin. Signs are counted likewise. A percentage is null where the mean size is within the margin. Agreement between methods doesn't show that they're right.", "quantities": [{"quantity": "the barrier from the lowest earlier minimum on the surface to the saddle, in eV", "methods_and_checks": ["Plane-wave PAW DFT on slabs in the DFT code, with no zero-point terms. A learned potential proposed the structures, r²SCAN+rVV10 converged them, and any other method is a single point on those. This sort of step hasn't been checked against measurements. Where 17 of our saddles' energies from the gas were set against experiments, mostly for small molecules on silicon and metals, r²SCAN+rVV10 was off by 0.38 eV on average (70% of their mean size), and too low in 16. On the same structures the error was 0.30 eV (55%) in rev-vdW-DF2, 0.28 eV (51%) in RPBE. RPBE has no dispersion term, so can put a state that dispersion binds, as it does a large adsorbed molecule, far too high. The methods' agreement is therefore also counted without it. A value “on a cluster” is a hybrid's on the slab, corrected to the named method on a cluster that is cut from it, and so isn't independent of that hybrid's."], "members": [{"member": "Si", "r²SCAN+rVV10": 2.12, "CCSD(T) on a cluster": 2.57, "HSE06-D3(BJ)": 2.17, "rev-vdW-DF2": 2.04, "RPBE": 2.09, "ωB97M-V": 2.6}, {"member": "Si₀.₅Ge₀.₅", "r²SCAN+rVV10": 2.11, "CCSD(T) on a cluster": 2.55, "HSE06-D3(BJ)": 2.15, "rev-vdW-DF2": 2.03, "RPBE": 2.08, "ωB97M-V": 2.59}, {"member": "Si₀.₇₅Ge₀.₂₅", "r²SCAN+rVV10": 2.09, "CCSD(T) on a cluster": 2.53, "HSE06-D3(BJ)": 2.13, "rev-vdW-DF2": 2.01, "RPBE": 2.06, "ωB97M-V": 2.57}], "agreement": {"margin": 0.03, "all methods but CCSD(T) on a cluster and RPBE": {"on_each_member's_sign": {"agree": 3, "disagree": 0}, "on_each_pair's_order": {"agree": 0, "disagree": 0, "too_close_to_tell": 3}}, "all methods": {"on_each_member's_sign": {"agree": 3, "disagree": 0}, "on_each_pair's_order": {"agree": 0, "disagree": 0, "too_close_to_tell": 3}}, "HSE06-D3(BJ) against r²SCAN+rVV10": {"on_each_member's_sign": {"agree": 3, "disagree": 0}, "on_each_pair's_order": {"agree": 0, "disagree": 0, "too_close_to_tell": 3}, "mean_difference": 0.0433, "mean_absolute_difference_as_percent_of_the_mean_size": 2.1, "mean_absolute_difference_in_changes_between_members_as_percent_of_their_mean_size": null}, "rev-vdW-DF2 against r²SCAN+rVV10": {"on_each_member's_sign": {"agree": 3, "disagree": 0}, "on_each_pair's_order": {"agree": 0, "disagree": 0, "too_close_to_tell": 3}, "mean_difference": -0.08, "mean_absolute_difference_as_percent_of_the_mean_size": 3.8, "mean_absolute_difference_in_changes_between_members_as_percent_of_their_mean_size": null}, "ωB97M-V against r²SCAN+rVV10": {"on_each_member's_sign": {"agree": 3, "disagree": 0}, "on_each_pair's_order": {"agree": 0, "disagree": 0, "too_close_to_tell": 3}, "mean_difference": 0.48, "mean_absolute_difference_as_percent_of_the_mean_size": 22.8, "mean_absolute_difference_in_changes_between_members_as_percent_of_their_mean_size": null}, "CCSD(T) on a cluster against r²SCAN+rVV10": {"on_each_member's_sign": {"agree": 3, "disagree": 0}, "on_each_pair's_order": {"agree": 0, "disagree": 0, "too_close_to_tell": 3}, "mean_difference": 0.443, "mean_absolute_difference_as_percent_of_the_mean_size": 21.0, "mean_absolute_difference_in_changes_between_members_as_percent_of_their_mean_size": null}, "RPBE against r²SCAN+rVV10": {"on_each_member's_sign": {"agree": 3, "disagree": 0}, "on_each_pair's_order": {"agree": 0, "disagree": 0, "too_close_to_tell": 3}, "mean_difference": -0.03, "mean_absolute_difference_as_percent_of_the_mean_size": 1.4, "mean_absolute_difference_in_changes_between_members_as_percent_of_their_mean_size": null}}}, {"quantity": "the largest rise on the whole way from the reactants to the products, any desorption included, in eV", "methods_and_checks": ["Plane-wave PAW DFT on slabs in the DFT code, with no zero-point terms. A learned potential proposed the structures, r²SCAN+rVV10 converged them, and any other method is a single point on those. This sort of step hasn't been checked against measurements. Where 17 of our saddles' energies from the gas were set against experiments, mostly for small molecules on silicon and metals, r²SCAN+rVV10 was off by 0.38 eV on average (70% of their mean size), and too low in 16. On the same structures the error was 0.30 eV (55%) in rev-vdW-DF2, 0.28 eV (51%) in RPBE. RPBE has no dispersion term, so can put a state that dispersion binds, as it does a large adsorbed molecule, far too high. The methods' agreement is therefore also counted without it. A value “on a cluster” is a hybrid's on the slab, corrected to the named method on a cluster that is cut from it, and so isn't independent of that hybrid's."], "members": [{"member": "Si", "r²SCAN+rVV10": 2.12, "CCSD(T) on a cluster": 2.57, "HSE06-D3(BJ)": 2.17, "rev-vdW-DF2": 2.04, "RPBE": 2.3, "ωB97M-V": 2.6}, {"member": "Si₀.₅Ge₀.₅", "r²SCAN+rVV10": 2.11, "CCSD(T) on a cluster": 2.55, "HSE06-D3(BJ)": 2.15, "rev-vdW-DF2": 2.03, "RPBE": 2.28, "ωB97M-V": 2.59}, {"member": "Si₀.₇₅Ge₀.₂₅", "r²SCAN+rVV10": 2.09, "CCSD(T) on a cluster": 2.53, "HSE06-D3(BJ)": 2.13, "rev-vdW-DF2": 2.01, "RPBE": 2.27, "ωB97M-V": 2.57}], "agreement": {"margin": 0.03, "all methods but CCSD(T) on a cluster and RPBE": {"on_each_member's_sign": {"agree": 3, "disagree": 0}, "on_each_pair's_order": {"agree": 0, "disagree": 0, "too_close_to_tell": 3}}, "all methods": {"on_each_member's_sign": {"agree": 3, "disagree": 0}, "on_each_pair's_order": {"agree": 0, "disagree": 0, "too_close_to_tell": 3}}, "HSE06-D3(BJ) against r²SCAN+rVV10": {"on_each_member's_sign": {"agree": 3, "disagree": 0}, "on_each_pair's_order": {"agree": 0, "disagree": 0, "too_close_to_tell": 3}, "mean_difference": 0.0433, "mean_absolute_difference_as_percent_of_the_mean_size": 2.1, "mean_absolute_difference_in_changes_between_members_as_percent_of_their_mean_size": null}, "rev-vdW-DF2 against r²SCAN+rVV10": {"on_each_member's_sign": {"agree": 3, "disagree": 0}, "on_each_pair's_order": {"agree": 0, "disagree": 0, "too_close_to_tell": 3}, "mean_difference": -0.08, "mean_absolute_difference_as_percent_of_the_mean_size": 3.8, "mean_absolute_difference_in_changes_between_members_as_percent_of_their_mean_size": null}, "ωB97M-V against r²SCAN+rVV10": {"on_each_member's_sign": {"agree": 3, "disagree": 0}, "on_each_pair's_order": {"agree": 0, "disagree": 0, "too_close_to_tell": 3}, "mean_difference": 0.48, "mean_absolute_difference_as_percent_of_the_mean_size": 22.8, "mean_absolute_difference_in_changes_between_members_as_percent_of_their_mean_size": null}, "CCSD(T) on a cluster against r²SCAN+rVV10": {"on_each_member's_sign": {"agree": 3, "disagree": 0}, "on_each_pair's_order": {"agree": 0, "disagree": 0, "too_close_to_tell": 3}, "mean_difference": 0.443, "mean_absolute_difference_as_percent_of_the_mean_size": 21.0, "mean_absolute_difference_in_changes_between_members_as_percent_of_their_mean_size": null}, "RPBE against r²SCAN+rVV10": {"on_each_member's_sign": {"agree": 3, "disagree": 0}, "on_each_pair's_order": {"agree": 0, "disagree": 0, "too_close_to_tell": 3}, "mean_difference": 0.177, "mean_absolute_difference_as_percent_of_the_mean_size": 8.4, "mean_absolute_difference_in_changes_between_members_as_percent_of_their_mean_size": null}}}, {"quantity": "the saddle's energy from the gas, in eV", "methods_and_checks": ["Plane-wave PAW DFT on slabs in the DFT code, with no zero-point terms. A learned potential proposed the structures, r²SCAN+rVV10 converged them, and any other method is a single point on those. This sort of step hasn't been checked against measurements. Where 17 of our saddles' energies from the gas were set against experiments, mostly for small molecules on silicon and metals, r²SCAN+rVV10 was off by 0.38 eV on average (70% of their mean size), and too low in 16. On the same structures the error was 0.30 eV (55%) in rev-vdW-DF2, 0.28 eV (51%) in RPBE. RPBE has no dispersion term, so can put a state that dispersion binds, as it does a large adsorbed molecule, far too high. The methods' agreement is therefore also counted without it. A value “on a cluster” is a hybrid's on the slab, corrected to the named method on a cluster that is cut from it, and so isn't independent of that hybrid's."], "members": [{"member": "Si", "r²SCAN+rVV10": 1.92, "CCSD(T) on a cluster": 2.29, "HSE06-D3(BJ)": 1.86, "rev-vdW-DF2": 1.84, "RPBE": 2.3, "ωB97M-V": 2.31}, {"member": "Si₀.₅Ge₀.₅", "r²SCAN+rVV10": 1.89, "CCSD(T) on a cluster": 2.27, "HSE06-D3(BJ)": 1.82, "rev-vdW-DF2": 1.81, "RPBE": 2.28, "ωB97M-V": 2.29}, {"member": "Si₀.₇₅Ge₀.₂₅", "r²SCAN+rVV10": 1.89, "CCSD(T) on a cluster": 2.26, "HSE06-D3(BJ)": 1.82, "rev-vdW-DF2": 1.81, "RPBE": 2.27, "ωB97M-V": 2.29}], "agreement": {"margin": 0.03, "all methods but CCSD(T) on a cluster and RPBE": {"on_each_member's_sign": {"agree": 3, "disagree": 0}, "on_each_pair's_order": {"agree": 0, "disagree": 0, "too_close_to_tell": 3}}, "all methods": {"on_each_member's_sign": {"agree": 3, "disagree": 0}, "on_each_pair's_order": {"agree": 0, "disagree": 0, "too_close_to_tell": 3}}, "HSE06-D3(BJ) against r²SCAN+rVV10": {"on_each_member's_sign": {"agree": 3, "disagree": 0}, "on_each_pair's_order": {"agree": 0, "disagree": 0, "too_close_to_tell": 3}, "mean_difference": -0.0667, "mean_absolute_difference_as_percent_of_the_mean_size": 3.5, "mean_absolute_difference_in_changes_between_members_as_percent_of_their_mean_size": null}, "rev-vdW-DF2 against r²SCAN+rVV10": {"on_each_member's_sign": {"agree": 3, "disagree": 0}, "on_each_pair's_order": {"agree": 0, "disagree": 0, "too_close_to_tell": 3}, "mean_difference": -0.08, "mean_absolute_difference_as_percent_of_the_mean_size": 4.2, "mean_absolute_difference_in_changes_between_members_as_percent_of_their_mean_size": null}, "ωB97M-V against r²SCAN+rVV10": {"on_each_member's_sign": {"agree": 3, "disagree": 0}, "on_each_pair's_order": {"agree": 0, "disagree": 0, "too_close_to_tell": 3}, "mean_difference": 0.397, "mean_absolute_difference_as_percent_of_the_mean_size": 20.9, "mean_absolute_difference_in_changes_between_members_as_percent_of_their_mean_size": null}, "CCSD(T) on a cluster against r²SCAN+rVV10": {"on_each_member's_sign": {"agree": 3, "disagree": 0}, "on_each_pair's_order": {"agree": 0, "disagree": 0, "too_close_to_tell": 3}, "mean_difference": 0.373, "mean_absolute_difference_as_percent_of_the_mean_size": 19.6, "mean_absolute_difference_in_changes_between_members_as_percent_of_their_mean_size": null}, "RPBE against r²SCAN+rVV10": {"on_each_member's_sign": {"agree": 3, "disagree": 0}, "on_each_pair's_order": {"agree": 0, "disagree": 0, "too_close_to_tell": 3}, "mean_difference": 0.383, "mean_absolute_difference_as_percent_of_the_mean_size": 20.2, "mean_absolute_difference_in_changes_between_members_as_percent_of_their_mean_size": null}}}, {"quantity": "the adsorption energy, in eV", "methods_and_checks": ["Plane-wave PAW DFT on slabs in the DFT code, with no zero-point terms. A learned potential proposed the structures, r²SCAN+rVV10 converged them, and any other method is a single point on those. This sort of step hasn't been checked against measurements. Where 17 of our saddles' energies from the gas were set against experiments, mostly for small molecules on silicon and metals, r²SCAN+rVV10 was off by 0.38 eV on average (70% of their mean size), and too low in 16. On the same structures the error was 0.30 eV (55%) in rev-vdW-DF2, 0.28 eV (51%) in RPBE. RPBE has no dispersion term, so can put a state that dispersion binds, as it does a large adsorbed molecule, far too high. The methods' agreement is therefore also counted without it. A value “on a cluster” is a hybrid's on the slab, corrected to the named method on a cluster that is cut from it, and so isn't independent of that hybrid's."], "members": [{"member": "Si", "r²SCAN+rVV10": -0.2, "CCSD(T) on a cluster": -0.28, "HSE06-D3(BJ)": -0.31, "rev-vdW-DF2": -0.21, "RPBE": 0.21, "ωB97M-V": -0.29}, {"member": "Si₀.₅Ge₀.₅", "r²SCAN+rVV10": -0.22, "CCSD(T) on a cluster": -0.29, "HSE06-D3(BJ)": -0.33, "rev-vdW-DF2": -0.21, "RPBE": 0.2, "ωB97M-V": -0.29}, {"member": "Si₀.₇₅Ge₀.₂₅", "r²SCAN+rVV10": -0.2, "CCSD(T) on a cluster": -0.27, "HSE06-D3(BJ)": -0.31, "rev-vdW-DF2": -0.2, "RPBE": 0.21, "ωB97M-V": -0.28}], "agreement": {"margin": 0.03, "all methods but CCSD(T) on a cluster and RPBE": {"on_each_member's_sign": {"agree": 3, "disagree": 0}, "on_each_pair's_order": {"agree": 0, "disagree": 0, "too_close_to_tell": 3}}, "all methods": {"on_each_member's_sign": {"agree": 0, "disagree": 3}, "on_each_pair's_order": {"agree": 0, "disagree": 0, "too_close_to_tell": 3}}, "HSE06-D3(BJ) against r²SCAN+rVV10": {"on_each_member's_sign": {"agree": 3, "disagree": 0}, "on_each_pair's_order": {"agree": 0, "disagree": 0, "too_close_to_tell": 3}, "mean_difference": -0.11, "mean_absolute_difference_as_percent_of_the_mean_size": 53.2, "mean_absolute_difference_in_changes_between_members_as_percent_of_their_mean_size": null}, "rev-vdW-DF2 against r²SCAN+rVV10": {"on_each_member's_sign": {"agree": 3, "disagree": 0}, "on_each_pair's_order": {"agree": 0, "disagree": 0, "too_close_to_tell": 3}, "mean_difference": 0.0, "mean_absolute_difference_as_percent_of_the_mean_size": 3.2, "mean_absolute_difference_in_changes_between_members_as_percent_of_their_mean_size": null}, "ωB97M-V against r²SCAN+rVV10": {"on_each_member's_sign": {"agree": 3, "disagree": 0}, "on_each_pair's_order": {"agree": 0, "disagree": 0, "too_close_to_tell": 3}, "mean_difference": -0.08, "mean_absolute_difference_as_percent_of_the_mean_size": 38.7, "mean_absolute_difference_in_changes_between_members_as_percent_of_their_mean_size": null}, "CCSD(T) on a cluster against r²SCAN+rVV10": {"on_each_member's_sign": {"agree": 3, "disagree": 0}, "on_each_pair's_order": {"agree": 0, "disagree": 0, "too_close_to_tell": 3}, "mean_difference": -0.0733, "mean_absolute_difference_as_percent_of_the_mean_size": 35.5, "mean_absolute_difference_in_changes_between_members_as_percent_of_their_mean_size": null}, "RPBE against r²SCAN+rVV10": {"on_each_member's_sign": {"agree": 0, "disagree": 3}, "on_each_pair's_order": {"agree": 0, "disagree": 0, "too_close_to_tell": 3}, "mean_difference": 0.413, "mean_absolute_difference_as_percent_of_the_mean_size": 200.0, "mean_absolute_difference_in_changes_between_members_as_percent_of_their_mean_size": null}}}, {"quantity": "the reaction energy, in eV", "methods_and_checks": ["Plane-wave PAW DFT on slabs in the DFT code, with no zero-point terms. A learned potential proposed the structures, r²SCAN+rVV10 converged them, and any other method is a single point on those. This sort of step hasn't been checked against measurements. Where 17 of our saddles' energies from the gas were set against experiments, mostly for small molecules on silicon and metals, r²SCAN+rVV10 was off by 0.38 eV on average (70% of their mean size), and too low in 16. On the same structures the error was 0.30 eV (55%) in rev-vdW-DF2, 0.28 eV (51%) in RPBE. RPBE has no dispersion term, so can put a state that dispersion binds, as it does a large adsorbed molecule, far too high. The methods' agreement is therefore also counted without it. A value “on a cluster” is a hybrid's on the slab, corrected to the named method on a cluster that is cut from it, and so isn't independent of that hybrid's."], "members": [{"member": "Si", "r²SCAN+rVV10": -0.27, "CCSD(T) on a cluster": -0.24, "HSE06-D3(BJ)": -0.35, "rev-vdW-DF2": -0.31, "RPBE": -0.05, "ωB97M-V": -0.21}, {"member": "Si₀.₅Ge₀.₅", "r²SCAN+rVV10": -0.28, "CCSD(T) on a cluster": -0.24, "HSE06-D3(BJ)": -0.36, "rev-vdW-DF2": -0.31, "RPBE": -0.07, "ωB97M-V": -0.21}, {"member": "Si₀.₇₅Ge₀.₂₅", "r²SCAN+rVV10": -0.28, "CCSD(T) on a cluster": -0.24, "HSE06-D3(BJ)": -0.36, "rev-vdW-DF2": -0.31, "RPBE": -0.07, "ωB97M-V": -0.21}], "agreement": {"margin": 0.03, "all methods but CCSD(T) on a cluster and RPBE": {"on_each_member's_sign": {"agree": 3, "disagree": 0}, "on_each_pair's_order": {"agree": 0, "disagree": 0, "too_close_to_tell": 3}}, "all methods": {"on_each_member's_sign": {"agree": 3, "disagree": 0}, "on_each_pair's_order": {"agree": 0, "disagree": 0, "too_close_to_tell": 3}}, "HSE06-D3(BJ) against r²SCAN+rVV10": {"on_each_member's_sign": {"agree": 3, "disagree": 0}, "on_each_pair's_order": {"agree": 0, "disagree": 0, "too_close_to_tell": 3}, "mean_difference": -0.08, "mean_absolute_difference_as_percent_of_the_mean_size": 28.9, "mean_absolute_difference_in_changes_between_members_as_percent_of_their_mean_size": null}, "rev-vdW-DF2 against r²SCAN+rVV10": {"on_each_member's_sign": {"agree": 3, "disagree": 0}, "on_each_pair's_order": {"agree": 0, "disagree": 0, "too_close_to_tell": 3}, "mean_difference": -0.0333, "mean_absolute_difference_as_percent_of_the_mean_size": 12.0, "mean_absolute_difference_in_changes_between_members_as_percent_of_their_mean_size": null}, "ωB97M-V against r²SCAN+rVV10": {"on_each_member's_sign": {"agree": 3, "disagree": 0}, "on_each_pair's_order": {"agree": 0, "disagree": 0, "too_close_to_tell": 3}, "mean_difference": 0.0667, "mean_absolute_difference_as_percent_of_the_mean_size": 24.1, "mean_absolute_difference_in_changes_between_members_as_percent_of_their_mean_size": null}, "CCSD(T) on a cluster against r²SCAN+rVV10": {"on_each_member's_sign": {"agree": 3, "disagree": 0}, "on_each_pair's_order": {"agree": 0, "disagree": 0, "too_close_to_tell": 3}, "mean_difference": 0.0367, "mean_absolute_difference_as_percent_of_the_mean_size": 13.3, "mean_absolute_difference_in_changes_between_members_as_percent_of_their_mean_size": null}, "RPBE against r²SCAN+rVV10": {"on_each_member's_sign": {"agree": 3, "disagree": 0}, "on_each_pair's_order": {"agree": 0, "disagree": 0, "too_close_to_tell": 3}, "mean_difference": 0.213, "mean_absolute_difference_as_percent_of_the_mean_size": 77.1, "mean_absolute_difference_in_changes_between_members_as_percent_of_their_mean_size": null}}}]}